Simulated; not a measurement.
{"formula": "Mn3CuN", "space_group": "Pm-3m", "property": "electric field gradients and quadrupole couplings", "method": {"name": "r²SCAN", "program": "dft", "known_error": "In our tests on 74 crystals, none a known magnet or with a U, 83 quadrupole couplings lay typically 10% from the measured ones, but small ones can be far off, and in four salts with nearly degenerate d orbitals Fe's Mössbauer splittings were mostly 1.6 to 3 times too large."}, "notes": ["The gradients are for atoms at rest. Vzz is the tensor's principal value of largest size. A coupling is the size of eQVzz/h, for the isotope's tabulated quadrupole moment Q (Stone, IAEA, INDC(NDS)-0833, 2021).", "The gradients are those of the magnetic state, whose order, uneven filling of the orbitals or slight distortion can give a site a gradient or an asymmetry that the structure's symmetry forbids. Where it makes a site's atoms differ, the largest is given. An NQR line leaves out the hyperfine field of that order, which would split it.", "The remaining notes are on the crystal's structure and ground state.", "r²SCAN can give a metal moments that are too large, or that the real one lacks, and can choose the wrong order.", "r²SCAN's large moments on Mn made several metals' volumes over 5% too large in our tests."], "caution": "The crystal's structure or ground state is in some doubt; see the notes after the results.", "values": {"sites": {"Mn": {"Vzz_1e21_V_per_m2": -5.7, "asymmetry": 0.0, "Vzz_axis": "along ⟨100⟩ (towards a neighbouring N)", "isotope": "55Mn", "quadrupole_coupling_size_MHz": 45.5, "highest_NQR_line_MHz": 13.6}, "Cu": {"Vzz_1e21_V_per_m2": 0.0}, "N": {"Vzz_1e21_V_per_m2": 0.0}}}, "structure": {"cell": {"a": 3.936}, "sites": [["Mn", "3c", 0, 0.5, 0.5], ["Cu", "1a", 0, 0, 0], ["N", "1b", 0.5, 0.5, 0.5]], "relaxed_in": "r²SCAN", "starting_structure": "a calculated one from the Materials Project"}, "ground_state": {"method": "r²SCAN", "program": "dft", "energy_above_hull_meV_per_atom": 24, "magnetic_order": "ferromagnetic", "kind_of_order_is_decided_in_this_method": false}, "notes_on_the_results": {"notes": ["By Löwdin's projections, Mn's d orbitals hold 5.62 electrons, and dxy + dx²−y² − (dxz + dyz)/2 − dz² is +0.18, with z along the axis of Vzz. These counts move charge from anions to cations, so they compare only between sites with like neighbours, and to about 0.03 electron. A positive imbalance makes Vzz more positive, but uneven p orbitals, which aren't counted, often outweigh it.", "The remaining notes are on the crystal's structure and ground state.", "Learned potentials relaxed some other structures of this formula and put them higher, and DFT didn't calculate them, so one may still be lower.", "The magnetic order is undecided, since the lowest states are too close to rank with confidence."]}, "run_times": {"this_property": ["r²SCAN single point with electric field gradients, 2 runs (5 atoms, spin-polarised): 52 s (3,456 k-points) and 77 s (6,912 k-points) on 4 vCPUs (Intel Xeon).", "r²SCAN single point (5 atoms, 2,048 k-points, spin-polarised): 13 s on 4 vCPUs (AMD EPYC).", "Together these used 9.5 vCPU-minutes."]}}